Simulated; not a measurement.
{"formula": "Na2CoSi4O10", "space_group": "P-1", "property": "refractive index and optical absorption", "method": {"name": "r²SCAN+U by independent particles, moved to HSE06's gap, without excitons, local fields, phonons or spin–orbit coupling", "program": "dft", "known_error": "We have no test on magnets, and in our tests on 54 other crystals with direct gaps over 1.2 eV, it missed the refractive index measured below the gap by 3% on average."}, "notes": ["In a magnet one shift for all transitions is crude, and those within an ion's own shell, which colour many such crystals, are missing.", "The onsets share the error of HSE06's gap. In our tests on 44 magnetic insulators of 3d metals, HSE06 missed the measured gap, mostly an edge of absorption, by 0.7 eV on average, and was usually too wide.", "The remaining notes are on the crystal's structure and ground state.", "In our tests on oxides, the gap in r²SCAN with a U missed measured ones by 0.5 eV on average, and was about as often too wide as too narrow.", "r²SCAN+U can choose the wrong magnetic order, or give one to a crystal that really has none."], "caution": "The crystal's structure or ground state is in some doubt; see the notes after the results.", "values": {"refractive_index_at_long_wavelengths": 1.57, "electronic_permittivity": 2.46, "refractive_index_at_589_nm": 1.58, "refractive_index_at_589_nm_by_polarisation": {"at 34° from b": 1.58, "at 12° from a": 1.58, "at 24° from c": 1.59}, "birefringence_at_long_wavelengths": 0.017, "birefringence_at_589_nm": 0.018, "abbe_number": 61, "onset_of_direct_absorption_at_1_per_μm_eV": 5.72, "onset_above_band_gap_eV": 1.21, "onset_of_direct_absorption_at_10_per_μm_eV": 6.88, "direct_absorption_at_589_nm_per_μm": 0, "efficiency_of_an_ideal_solar_cell_0.5_μm_thick_by_direct_absorption_percent": 0.0}, "structure": {"cell": {"a": 6.948, "b": 7.682, "c": 9.789, "alpha": 101.34, "beta": 102.72, "gamma": 115.47}, "sites": [["Na", "2i", 0.1602, 0.258, 0.478], ["Na", "2i", 0.2366, 0.7742, 0.9213], ["Co", "2i", 0.2554, 0.1919, 0.0788], ["Si", "2i", 0.1087, 0.8638, 0.2404], ["Si", "2i", 0.262, 0.5637, 0.305], ["Si", "2i", 0.3098, 0.1192, 0.7464], ["Si", "2i", 0.4066, 0.7864, 0.6391], ["O", "2i", 0.0675, 0.8937, 0.0823], ["O", "2i", 0.0741, 0.125, 0.6822], ["O", "2i", 0.0963, 0.6445, 0.2296], ["O", "2i", 0.1549, 0.3265, 0.2268], ["O", "2i", 0.2475, 0.895, 0.6378], ["O", "2i", 0.2854, 0.5996, 0.4808], ["O", "2i", 0.3503, 0.046, 0.3647], ["O", "2i", 0.3869, 0.1427, 0.9162], ["O", "2i", 0.4346, 0.7091, 0.7758], ["O", "2i", 0.4844, 0.2949, 0.6959]], "relaxed_in": "r²SCAN+U (U = 2.3 eV on Co)", "starting_structure": "a calculated one from the Materials Project"}, "ground_state": {"method": "r²SCAN+U", "program": "dft", "energy_above_hull_meV_per_atom": 0, "magnetic_order": "ferromagnetic", "kind_of_order_is_decided_in_this_method": false}, "notes_on_the_results": {"notes": ["Every transition is moved up by 0.82 eV, which makes the least direct gap 4.53 eV, as in HSE06. The band gap in HSE06 is 4.51 eV, and without phonons nothing is absorbed between the two.", "The transition across r²SCAN+U's least direct gap, at Γ, is weak: its Kane energy 2|p|²/m is 0.03 eV, as a mean over polarisations. The first transition at that point whose mean Kane energy is 1 eV or more lies 2.72 eV higher.", "Direct absorption that is under 1 per μm, but can still matter in a thick piece, begins at the least direct gap of 4.53 eV.", "Some polarisation reaches 1 per μm at 4.72 eV, and each has done so by 5.70 eV. But they don't all reach it at once until 6.22 eV.", "The remaining notes are on the crystal's structure and ground state.", "The magnetic order is undecided, since the lowest states are too close to rank with confidence."]}, "run_times": {"this_property": ["HSE06 single point with band energies (34 atoms, 18 k-points, bands at 6 k-points, spin-polarised): 2.3 min on 16 vCPUs (Intel Xeon).", "r²SCAN+U single point with independent-particle optics, 2 runs (34 atoms, 96 k-points, spin-polarised): 1.9 min (1 k-point for the optics, 67 empty bands) and 26 min (106 empty bands, k·p interpolation between the k-points) on 16 vCPUs (AMD EPYC).", "Together these used 8.1 vCPU-hours."]}}